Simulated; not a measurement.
{"formula": "HfZr2TiO", "space_group": "P4/mmm", "property": "electric field gradients and quadrupole couplings", "method": {"name": "r²SCAN", "program": "dft", "known_error": "In our tests on 74 crystals, none a known magnet or with a U, 83 quadrupole couplings lay typically 10% from the measured ones, but small ones can be far off, and in four salts with nearly degenerate d orbitals Fe's Mössbauer splittings were mostly 1.6 to 3 times too large."}, "notes": ["The gradients are for atoms at rest. Vzz is the tensor's principal value of largest size. A coupling is the size of eQVzz/h, for the isotope's tabulated quadrupole moment Q (Stone, IAEA, INDC(NDS)-0833, 2021).", "Spin–orbit coupling is left out, which can move the gradients at and beside Hf. In our tests it moved some heavy elements' by next to nothing, and Bi's in Bi₂Se₃ by over half.", "The gradients are those of the magnetic state, whose order, uneven filling of the orbitals or slight distortion can give a site a gradient or an asymmetry that the structure's symmetry forbids. Where it makes a site's atoms differ, the largest is given. An NQR line leaves out the hyperfine field of that order, which would split it."], "caution": "Some of these results are doubtful; see the notes after them.", "structure": {"cell": {"a": 4.59, "c": 4.121}, "sites": [["Hf", "1a", 0, 0, 0], ["Zr", "2e", 0, 0.5, 0.5], ["Ti", "1c", 0.5, 0.5, 0], ["O", "1d", 0.5, 0.5, 0.5]], "relaxed_in": "r²SCAN", "starting_structure": "a calculated one from the Alexandria database"}, "values": {"sites": {"Hf": {"Vzz_1e21_V_per_m2": 4.43, "asymmetry": 0.0, "isotope": "177Hf", "quadrupole_coupling_size_MHz": 361, "highest_NQR_line_MHz": 77.3}, "Zr": {"Vzz_1e21_V_per_m2": -1.87, "asymmetry": 0.26, "isotope": "91Zr", "quadrupole_coupling_size_MHz": 7.94, "highest_NQR_line_MHz": 2.35}, "Ti": {"Vzz_1e21_V_per_m2": -1.2, "asymmetry": 0.0, "Vzz_axis": "along c (towards a neighbouring O)", "isotope": "49Ti", "quadrupole_coupling_size_MHz": 7.18, "highest_NQR_line_MHz": 1.54}, "O": {"Vzz_1e21_V_per_m2": -0.87, "asymmetry": 0.0, "isotope": "17O", "quadrupole_coupling_size_MHz": 0.541, "highest_NQR_line_MHz": 0.162}}}, "ground_state": {"method": "r²SCAN", "program": "dft", "energy_above_hull_meV_per_atom": 76, "magnetic_order": "ferromagnetic", "kind_of_order_is_decided_in_this_method": false}, "notes_on_the_results": {"notes": ["At Ti, a coarser mesh of k-points changes the gradient by 6%.", "At Hf, Zr and O, a coarser mesh of k-points may change the gradient by up to a quarter, or by 0.04 × 10²¹ V/m² where it is small.", "The remaining notes are on the crystal's structure and ground state.", "The magnetic order is undecided, since the lowest states are too close to rank with confidence. DFT often gives a metal weak moments that the real one lacks, so this one's may not be real.", "The moments vanish in a run with spin–orbit coupling, so the magnetic order that is given may exist only without it."]}, "run_times": {"this_property": ["r²SCAN single point with electric field gradients (5 atoms, 4,394 k-points, spin-polarised): 29 s on 16 vCPUs (AMD EPYC).", "r²SCAN single point with electric field gradients (5 atoms, 2,178 k-points, spin-polarised): 2.5 min on 4 vCPUs (Intel Xeon).", "Together these used 18 vCPU-minutes."]}}